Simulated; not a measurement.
{"formula": "BaLaAg5Al5", "space_group": "Pmmm", "property": "relaxed structure and formation energy", "method": {"name": "r²SCAN", "program": "dft", "known_error": "On alloys and other crystals with few anions or none in our tests, it missed measured formation enthalpies by 0.05 eV per atom and volumes by 1.5% on average. Its competing phases and elements may have used any of our builds. Put on one zero, their energies agreed within 0.13 meV per atom in nine of ten, but about one magnetic run in fifty ended in another state."}, "notes": ["A learned potential took the relaxation's first steps, and DFT finished it. No distortion of lower symmetry was looked for, except any that an order of spins or orbitals brings, so the crystal may be unstable against one.", "The hull is built from a list of measured and predicted phases of these elements, in the same method. Most of those were relaxed by a learned potential and then loosely by DFT, which in a few left the potential's cell as it was.", "In our tests the cohesive energies of 22 transition metals missed by 0.4 eV per atom on average, and a compound carries its elements' errors in proportion.", "The states at the Fermi level are averaged over about 0.1 eV.", "A label such as Ag1 counts that element's sites, in the structure's order.", "Our list of phases has no other structure of this formula, so none was compared."], "values": {"formation_energy_eV_per_atom": -0.313, "energy_above_hull_meV_per_atom": 40, "cohesive_energy_eV_per_atom": 3.5, "band_gap_eV": 0.0, "states_at_fermi_level_per_eV_per_atom": 0.38, "unenhanced_sommerfeld_coefficient_mJ_per_K2_per_mol_of_atoms": 0.9, "density_g_per_cm3": 6.32, "volume_Å3_per_atom": 20.8, "magnetic_order": "none", "dimensions_of_bonding": 3, "is_polar": false, "nearest_neighbours_Å": {"Al–Al": 2.73, "Ag–Al": 2.74, "Ba–Ag": 3.2, "La–Ag": 3.26}, "neighbours": {"Ba": "6 Ag (2 at 3.20 and 4 at 3.28 Å) and 12 Al (4 at 3.60 and 8 at 3.73 Å)", "La": "10 Ag (2 at 3.26, 4 at 3.31 and 4 at 3.60 Å) and 8 Al at 3.51 Å", "Ag1": "4 Al at 2.76 Å, 4 Ag at 2.83 Å and 4 La at 3.60 Å [icosahedron]", "Ag2": "4 Al at 2.74 Å, 5 Ag (2 at 2.83, 2 at 3.21 and 1 at 3.47 Å), 1 Ba at 3.20 Å and 2 La at 3.31 Å", "Ag3": "6 Al (4 at 2.78 and 2 at 2.79 Å), 3 Ag (2 at 3.21 and 1 at 3.35 Å), 1 La at 3.26 Å and 2 Ba at 3.28 Å", "Al1": "4 Ag at 2.79 Å, 4 Al at 2.94 Å and 4 Ba at 3.60 Å [distorted icosahedron]", "Al2": "3 Al (1 at 2.73, 1 at 2.91 and 1 at 2.94 Å), 5 Ag (2 at 2.74, 1 at 2.76 and 2 at 2.78 Å), 2 La at 3.51 Å and 2 Ba at 3.73 Å [icosahedron]"}, "lowest_mixture_of_other_formulas": [{"formula": "BaAg3Al2", "space_group": "Cmcm", "share_of_atoms": 0.5, "formation_energy_eV_per_atom": -0.292, "structure_is_from": "OQMD"}, {"formula": "LaAg2Al3", "space_group": "P6/mmm", "share_of_atoms": 0.5, "formation_energy_eV_per_atom": -0.414, "structure_is_from": "Alexandria"}], "energy_above_that_mixture_meV_per_atom": 40}, "structure": {"cell": {"a": 4.475, "b": 5.648, "c": 9.875}, "sites": [["Ba", "1a", 0, 0, 0], ["La", "1g", 0, 0.5, 0.5], ["Ag", "1d", 0.5, 0, 0.5], ["Ag", "2q", 0, 0, 0.3244], ["Ag", "2r", 0, 0.5, 0.1694], ["Al", "1f", 0.5, 0.5, 0], ["Al", "4v", 0.5, 0.2579, 0.2631]], "relaxed_in": "r²SCAN", "before_relaxation": {"source": "a calculated one, made by putting other elements into a structure from the Materials Project or the Crystallography Open Database and relaxing it with the learned potential PET-OMat", "space_group": "Pmmm", "cell": {"a": 4.491, "b": 5.709, "c": 9.878}, "sites": [["Ba", "1a", 0, 0, 0], ["La", "1g", 0, 0.5, 0.5], ["Ag", "1d", 0.5, 0, 0.5], ["Ag", "2q", 0, 0, 0.3267], ["Ag", "2r", 0, 0.5, 0.1699], ["Al", "1f", 0.5, 0.5, 0], ["Al", "4v", 0.5, 0.2593, 0.2638]]}}, "notes_on_the_results": {"notes": ["The formation energy is relative to bcc Ba, double hcp La, fcc Ag and fcc Al.", "No lower state came from starting with parallel spins."]}, "run_times": {"relaxation_and_ground_state": ["The learned potential PET-MAD, first guess at the structure, which DFT may not use (12 atoms): 13 s on 4 vCPUs (AMD EPYC).", "r²SCAN single point, 4 runs (12 atoms): from 11 s (140 k-points, light settings) to 23 s (40 k-points, spin-polarised) on 4 vCPUs (AMD EPYC), summing to 73 s.", "r²SCAN single point (12 atoms, 360 k-points): 9 s on 16 vCPUs (AMD EPYC).", "r²SCAN relaxation (12 atoms, 150 k-points, 5 steps): 12 s on 16 vCPUs (AMD EPYC).", "r²SCAN single point with band energies (12 atoms, 180 k-points, bands at 192 k-points): 9 s on 16 vCPUs (AMD EPYC).", "Together these used 14 vCPU-minutes."]}}